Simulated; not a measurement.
{"formula": "La2CoC", "space_group": "Pmmn", "property": "a calculation that gave no result", "of": {"calculation": "the spins' linear response", "settings": {"transition": "Néel", "functional": "r2SCAN"}}, "method": {"name": "the spins' linear response, for the crystal as relaxed in r²SCAN", "program": "dft"}, "notes": ["The remaining notes are on the crystal's structure and ground state.", "r²SCAN puts the magnetic metals Cr, Fe and Co too low in energy beside many of their compounds, so one that has been made can seem unstable, most of all where that element is among its competing phases."], "caution": "The crystal's structure or ground state is in some doubt; see the notes after the results.", "structure": {"origin_choice": 2, "cell": {"a": 3.66, "b": 5.461, "c": 9.248}, "sites": [["La", "2a", 0.25, 0.25, 0.1181], ["La", "2b", 0.25, 0.75, 0.4094], ["Co", "2a", 0.25, 0.25, 0.8396], ["C", "2b", 0.25, 0.75, 0.1364]], "relaxed_in": "r²SCAN", "starting_structure": "a calculated one from the Alexandria database"}, "ground_state": {"method": "r²SCAN", "program": "dft", "energy_above_hull_meV_per_atom": 76, "magnetic_order": "antiferromagnetic", "kind_of_order_is_decided_in_this_method": false}, "notes_on_the_results": {"notes": ["The calculation in r²SCAN gave no ordering temperature. The response couldn't be completed, as happens where a moment dies on the finer mesh or the state is unstable, so there are no values.", "The remaining notes are on the crystal's structure and ground state.", "Another structure of this formula, one from Alexandria in space group Immm, lies 71 meV per atom below the crystal.", "The magnetic order is undecided, since the lowest states are too close to rank with confidence. DFT often gives a metal weak moments that the real one lacks, so this one's may not be real.", "In its magnetic order, a distortion strains the crystal by up to 0.2%, which is averaged out in the structure that is given."]}, "run_times": {"this_calculation": ["r²SCAN single point (16 atoms, 48 k-points, spin-polarised, light settings): 13 s on 16 vCPUs (Intel Xeon).", "r²SCAN single point with exchange couplings, stopped by an error (16 atoms, 252 k-points, spin-polarised): 1.9 h on 16 vCPUs (Intel Xeon).", "Together these used 30 vCPU-hours."]}}